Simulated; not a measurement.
{"series": "X–H + H′₂ → X–H′ + HH′ (X is the site's own atom), at the dangling bond that H167 leaves in a stack of Al₂O₃ on Al₀.₂₅Ga₀.₇₅N(0001), and in stacks of the same bonding, by the channel's share of Al", "what_changes": "the channel's share of Al", "about": "These values are gathered from the members' own records, and the series may have further members that aren't given here. A pair of members is compared in the methods that have both. The methods disagree on it if two put it in opposite orders, each by more than any stated margin, and it's otherwise too close to tell if one is within that margin. Signs are counted likewise. A percentage is null where the mean size is within the margin. Agreement between methods doesn't show that they're right.", "quantities": [{"quantity": "the barrier from the start, in eV", "methods_and_checks": [{"for": ["0%: a dangling bond on N, backed by three Ga, with GaN"], "about": "Plane-wave PAW DFT, with waves that fade out about a cutoff of 510 eV and end at 561, the one k-point (¼, ¼, ¼) and 0.01 eV of Gaussian smearing. A learned potential proposed each route, and r²SCAN and HSE06 each relaxed its ends and its elastic band, unless a member's note says otherwise. The other hybrids are single points on HSE06's path, and the other functionals on r²SCAN's. Each member has its own lowest route, so the partner atoms can differ, as well as what the series changes. A route has a start and an end. Each is this route's own local minimum, with the reactants or the products side by side, and their lowest form can lie well under it. Against 10 measured activation energies of H₂'s reaction with dangling bonds and of the H's loss, with zero-point terms, HSE06 was 0.35 eV off on average (16% of their size). That missed our marks, but beat predicting no change between like cases. The others' mean misses were: HISS 0.36 eV (17%), r²SCAN 0.39 eV (18%). At the Si and Ge of a channel, its barriers counted from H₂ in the gas were on average 0.33 eV too low (21%), and its energies to free an H atom 0.48 eV too high (18%). Some of the measured barriers count from H₂ dissolved in the oxide, which could move that first error by 0.1 eV (6%) either way. Those are all in Si, SiGe, SiC or SiO₂, and no other material's, passivant's or step's energy was checked. On Al₂O₃ on GaN(0001): The disorder of so small a cell leaves a built-in field of about 0.9 V/nm in the film, in HSE06, which shifts its levels with depth. The Al₂O₃ has partly ordered, following the crystal, with its O in five planes, so it is no true glass, though its band edges are taken as the glass's."}, {"for": ["25%: a dangling bond on N, backed by two Ga and one Al, with Al₀.₂₅Ga₀.₇₅N"], "about": "Plane-wave PAW DFT, with waves that fade out about a cutoff of 510 eV and end at 561, the one k-point (¼, ¼, ¼) and 0.01 eV of Gaussian smearing. A learned potential proposed each route, and r²SCAN and HSE06 each relaxed its ends and its elastic band, unless a member's note says otherwise. The other hybrids are single points on HSE06's path, and the other functionals on r²SCAN's. Each member has its own lowest route, so the partner atoms can differ, as well as what the series changes. A route has a start and an end. Each is this route's own local minimum, with the reactants or the products side by side, and their lowest form can lie well under it. Against 10 measured activation energies of H₂'s reaction with dangling bonds and of the H's loss, with zero-point terms, HSE06 was 0.35 eV off on average (16% of their size). That missed our marks, but beat predicting no change between like cases. The others' mean misses were: HISS 0.36 eV (17%), r²SCAN 0.39 eV (18%). At the Si and Ge of a channel, its barriers counted from H₂ in the gas were on average 0.33 eV too low (21%), and its energies to free an H atom 0.48 eV too high (18%). Some of the measured barriers count from H₂ dissolved in the oxide, which could move that first error by 0.1 eV (6%) either way. Those are all in Si, SiGe, SiC or SiO₂, and no other material's, passivant's or step's energy was checked. On Al₂O₃ on Al₀.₂₅Ga₀.₇₅N(0001): The disorder of so small a cell leaves a built-in field of about 0.6 V/nm in the film, in HSE06, which shifts its levels with depth. The Al₂O₃ has partly ordered, following the crystal, with its O in five planes, so it is no true glass, though its band edges are taken as the glass's."}], "members": [{"member": "0%: a dangling bond on N, backed by three Ga, with GaN", "HSE06": 1.89, "HISS": 2.08, "r²SCAN": 1.86, "r²SCAN+rVV10": 1.84, "RPBE": 1.68}, {"member": "25%: a dangling bond on N, backed by two Ga and one Al, with Al₀.₂₅Ga₀.₇₅N", "HSE06": 2.69, "HISS": 2.92, "r²SCAN": 2.63, "r²SCAN+rVV10": 2.59, "RPBE": 2.42}], "agreement": {"margin": 0.05, "all methods": {"on_each_member's_sign": {"agree": 2, "disagree": 0}, "on_each_pair's_order": {"agree": 1, "disagree": 0}}, "HISS against HSE06": {"on_each_member's_sign": {"agree": 2, "disagree": 0}, "on_each_pair's_order": {"agree": 1, "disagree": 0}, "mean_difference": 0.21, "mean_absolute_difference_as_percent_of_the_mean_size": 9.2, "mean_absolute_difference_in_changes_between_members_as_percent_of_their_mean_size": 5.0}, "r²SCAN against HSE06": {"on_each_member's_sign": {"agree": 2, "disagree": 0}, "on_each_pair's_order": {"agree": 1, "disagree": 0}, "mean_difference": -0.045, "mean_absolute_difference_as_percent_of_the_mean_size": 2.0, "mean_absolute_difference_in_changes_between_members_as_percent_of_their_mean_size": 3.8}, "r²SCAN+rVV10 against HSE06": {"on_each_member's_sign": {"agree": 2, "disagree": 0}, "on_each_pair's_order": {"agree": 1, "disagree": 0}, "mean_difference": -0.075, "mean_absolute_difference_as_percent_of_the_mean_size": 3.3, "mean_absolute_difference_in_changes_between_members_as_percent_of_their_mean_size": 6.3}, "RPBE against HSE06": {"on_each_member's_sign": {"agree": 2, "disagree": 0}, "on_each_pair's_order": {"agree": 1, "disagree": 0}, "mean_difference": -0.24, "mean_absolute_difference_as_percent_of_the_mean_size": 10.5, "mean_absolute_difference_in_changes_between_members_as_percent_of_their_mean_size": 7.5}}}, {"quantity": "the reverse barrier, in eV", "methods_and_checks": [{"for": ["0%: a dangling bond on N, backed by three Ga, with GaN"], "about": "Plane-wave PAW DFT, with waves that fade out about a cutoff of 510 eV and end at 561, the one k-point (¼, ¼, ¼) and 0.01 eV of Gaussian smearing. A learned potential proposed each route, and r²SCAN and HSE06 each relaxed its ends and its elastic band, unless a member's note says otherwise. The other hybrids are single points on HSE06's path, and the other functionals on r²SCAN's. Each member has its own lowest route, so the partner atoms can differ, as well as what the series changes. A route has a start and an end. Each is this route's own local minimum, with the reactants or the products side by side, and their lowest form can lie well under it. Against 10 measured activation energies of H₂'s reaction with dangling bonds and of the H's loss, with zero-point terms, HSE06 was 0.35 eV off on average (16% of their size). That missed our marks, but beat predicting no change between like cases. The others' mean misses were: HISS 0.36 eV (17%), r²SCAN 0.39 eV (18%). At the Si and Ge of a channel, its barriers counted from H₂ in the gas were on average 0.33 eV too low (21%), and its energies to free an H atom 0.48 eV too high (18%). Some of the measured barriers count from H₂ dissolved in the oxide, which could move that first error by 0.1 eV (6%) either way. Those are all in Si, SiGe, SiC or SiO₂, and no other material's, passivant's or step's energy was checked. On Al₂O₃ on GaN(0001): The disorder of so small a cell leaves a built-in field of about 0.9 V/nm in the film, in HSE06, which shifts its levels with depth. The Al₂O₃ has partly ordered, following the crystal, with its O in five planes, so it is no true glass, though its band edges are taken as the glass's."}, {"for": ["25%: a dangling bond on N, backed by two Ga and one Al, with Al₀.₂₅Ga₀.₇₅N"], "about": "Plane-wave PAW DFT, with waves that fade out about a cutoff of 510 eV and end at 561, the one k-point (¼, ¼, ¼) and 0.01 eV of Gaussian smearing. A learned potential proposed each route, and r²SCAN and HSE06 each relaxed its ends and its elastic band, unless a member's note says otherwise. The other hybrids are single points on HSE06's path, and the other functionals on r²SCAN's. Each member has its own lowest route, so the partner atoms can differ, as well as what the series changes. A route has a start and an end. Each is this route's own local minimum, with the reactants or the products side by side, and their lowest form can lie well under it. Against 10 measured activation energies of H₂'s reaction with dangling bonds and of the H's loss, with zero-point terms, HSE06 was 0.35 eV off on average (16% of their size). That missed our marks, but beat predicting no change between like cases. The others' mean misses were: HISS 0.36 eV (17%), r²SCAN 0.39 eV (18%). At the Si and Ge of a channel, its barriers counted from H₂ in the gas were on average 0.33 eV too low (21%), and its energies to free an H atom 0.48 eV too high (18%). Some of the measured barriers count from H₂ dissolved in the oxide, which could move that first error by 0.1 eV (6%) either way. Those are all in Si, SiGe, SiC or SiO₂, and no other material's, passivant's or step's energy was checked. On Al₂O₃ on Al₀.₂₅Ga₀.₇₅N(0001): The disorder of so small a cell leaves a built-in field of about 0.6 V/nm in the film, in HSE06, which shifts its levels with depth. The Al₂O₃ has partly ordered, following the crystal, with its O in five planes, so it is no true glass, though its band edges are taken as the glass's."}], "members": [{"member": "0%: a dangling bond on N, backed by three Ga, with GaN", "HSE06": 1.89, "HISS": 2.08, "r²SCAN": 1.86, "r²SCAN+rVV10": 1.84, "RPBE": 1.68}, {"member": "25%: a dangling bond on N, backed by two Ga and one Al, with Al₀.₂₅Ga₀.₇₅N", "HSE06": 2.69, "HISS": 2.92, "r²SCAN": 2.63, "r²SCAN+rVV10": 2.59, "RPBE": 2.42}], "agreement": {"margin": 0.05, "all methods": {"on_each_member's_sign": {"agree": 2, "disagree": 0}, "on_each_pair's_order": {"agree": 1, "disagree": 0}}, "HISS against HSE06": {"on_each_member's_sign": {"agree": 2, "disagree": 0}, "on_each_pair's_order": {"agree": 1, "disagree": 0}, "mean_difference": 0.21, "mean_absolute_difference_as_percent_of_the_mean_size": 9.2, "mean_absolute_difference_in_changes_between_members_as_percent_of_their_mean_size": 5.0}, "r²SCAN against HSE06": {"on_each_member's_sign": {"agree": 2, "disagree": 0}, "on_each_pair's_order": {"agree": 1, "disagree": 0}, "mean_difference": -0.045, "mean_absolute_difference_as_percent_of_the_mean_size": 2.0, "mean_absolute_difference_in_changes_between_members_as_percent_of_their_mean_size": 3.8}, "r²SCAN+rVV10 against HSE06": {"on_each_member's_sign": {"agree": 2, "disagree": 0}, "on_each_pair's_order": {"agree": 1, "disagree": 0}, "mean_difference": -0.075, "mean_absolute_difference_as_percent_of_the_mean_size": 3.3, "mean_absolute_difference_in_changes_between_members_as_percent_of_their_mean_size": 6.3}, "RPBE against HSE06": {"on_each_member's_sign": {"agree": 2, "disagree": 0}, "on_each_pair's_order": {"agree": 1, "disagree": 0}, "mean_difference": -0.24, "mean_absolute_difference_as_percent_of_the_mean_size": 10.5, "mean_absolute_difference_in_changes_between_members_as_percent_of_their_mean_size": 7.5}}}, {"quantity": "the reaction energy, in eV", "methods_and_checks": [{"for": ["0%: a dangling bond on N, backed by three Ga, with GaN"], "about": "Plane-wave PAW DFT, with waves that fade out about a cutoff of 510 eV and end at 561, the one k-point (¼, ¼, ¼) and 0.01 eV of Gaussian smearing. A learned potential proposed each route, and r²SCAN and HSE06 each relaxed its ends and its elastic band, unless a member's note says otherwise. The other hybrids are single points on HSE06's path, and the other functionals on r²SCAN's. Each member has its own lowest route, so the partner atoms can differ, as well as what the series changes. A route has a start and an end. Each is this route's own local minimum, with the reactants or the products side by side, and their lowest form can lie well under it. Against 10 measured activation energies of H₂'s reaction with dangling bonds and of the H's loss, with zero-point terms, HSE06 was 0.35 eV off on average (16% of their size). That missed our marks, but beat predicting no change between like cases. The others' mean misses were: HISS 0.36 eV (17%), r²SCAN 0.39 eV (18%). At the Si and Ge of a channel, its barriers counted from H₂ in the gas were on average 0.33 eV too low (21%), and its energies to free an H atom 0.48 eV too high (18%). Some of the measured barriers count from H₂ dissolved in the oxide, which could move that first error by 0.1 eV (6%) either way. Those are all in Si, SiGe, SiC or SiO₂, and no other material's, passivant's or step's energy was checked. On Al₂O₃ on GaN(0001): The disorder of so small a cell leaves a built-in field of about 0.9 V/nm in the film, in HSE06, which shifts its levels with depth. The Al₂O₃ has partly ordered, following the crystal, with its O in five planes, so it is no true glass, though its band edges are taken as the glass's."}, {"for": ["25%: a dangling bond on N, backed by two Ga and one Al, with Al₀.₂₅Ga₀.₇₅N"], "about": "Plane-wave PAW DFT, with waves that fade out about a cutoff of 510 eV and end at 561, the one k-point (¼, ¼, ¼) and 0.01 eV of Gaussian smearing. A learned potential proposed each route, and r²SCAN and HSE06 each relaxed its ends and its elastic band, unless a member's note says otherwise. The other hybrids are single points on HSE06's path, and the other functionals on r²SCAN's. Each member has its own lowest route, so the partner atoms can differ, as well as what the series changes. A route has a start and an end. Each is this route's own local minimum, with the reactants or the products side by side, and their lowest form can lie well under it. Against 10 measured activation energies of H₂'s reaction with dangling bonds and of the H's loss, with zero-point terms, HSE06 was 0.35 eV off on average (16% of their size). That missed our marks, but beat predicting no change between like cases. The others' mean misses were: HISS 0.36 eV (17%), r²SCAN 0.39 eV (18%). At the Si and Ge of a channel, its barriers counted from H₂ in the gas were on average 0.33 eV too low (21%), and its energies to free an H atom 0.48 eV too high (18%). Some of the measured barriers count from H₂ dissolved in the oxide, which could move that first error by 0.1 eV (6%) either way. Those are all in Si, SiGe, SiC or SiO₂, and no other material's, passivant's or step's energy was checked. On Al₂O₃ on Al₀.₂₅Ga₀.₇₅N(0001): The disorder of so small a cell leaves a built-in field of about 0.6 V/nm in the film, in HSE06, which shifts its levels with depth. The Al₂O₃ has partly ordered, following the crystal, with its O in five planes, so it is no true glass, though its band edges are taken as the glass's."}], "members": [{"member": "0%: a dangling bond on N, backed by three Ga, with GaN", "HSE06": 0.0, "HISS": 0.0, "r²SCAN": 0.0, "r²SCAN+rVV10": 0.0, "RPBE": 0.0}, {"member": "25%: a dangling bond on N, backed by two Ga and one Al, with Al₀.₂₅Ga₀.₇₅N", "HSE06": 0.0, "HISS": 0.0, "r²SCAN": 0.0, "r²SCAN+rVV10": 0.0, "RPBE": 0.0}], "agreement": {"margin": 0.05, "all methods": {"on_each_member's_sign": {"agree": 0, "disagree": 0, "too_close_to_tell": 2}, "on_each_pair's_order": {"agree": 0, "disagree": 0, "too_close_to_tell": 1}}, "HISS against HSE06": {"on_each_member's_sign": {"agree": 0, "disagree": 0, "too_close_to_tell": 2}, "on_each_pair's_order": {"agree": 0, "disagree": 0, "too_close_to_tell": 1}, "mean_difference": 0.0, "mean_absolute_difference_as_percent_of_the_mean_size": null, "mean_absolute_difference_in_changes_between_members_as_percent_of_their_mean_size": null}, "r²SCAN against HSE06": {"on_each_member's_sign": {"agree": 0, "disagree": 0, "too_close_to_tell": 2}, "on_each_pair's_order": {"agree": 0, "disagree": 0, "too_close_to_tell": 1}, "mean_difference": 0.0, "mean_absolute_difference_as_percent_of_the_mean_size": null, "mean_absolute_difference_in_changes_between_members_as_percent_of_their_mean_size": null}, "r²SCAN+rVV10 against HSE06": {"on_each_member's_sign": {"agree": 0, "disagree": 0, "too_close_to_tell": 2}, "on_each_pair's_order": {"agree": 0, "disagree": 0, "too_close_to_tell": 1}, "mean_difference": 0.0, "mean_absolute_difference_as_percent_of_the_mean_size": null, "mean_absolute_difference_in_changes_between_members_as_percent_of_their_mean_size": null}, "RPBE against HSE06": {"on_each_member's_sign": {"agree": 0, "disagree": 0, "too_close_to_tell": 2}, "on_each_pair's_order": {"agree": 0, "disagree": 0, "too_close_to_tell": 1}, "mean_difference": 0.0, "mean_absolute_difference_as_percent_of_the_mean_size": null, "mean_absolute_difference_in_changes_between_members_as_percent_of_their_mean_size": null}}}, {"quantity": "the top's height over the separated reactants, with the site neutral, any molecule in the gas and any carrier at the band edge of the material that each member names, in eV", "methods_and_checks": [{"for": ["0%: a dangling bond on N, backed by three Ga, with GaN"], "about": "Plane-wave PAW DFT, with waves that fade out about a cutoff of 510 eV and end at 561, the one k-point (¼, ¼, ¼) and 0.01 eV of Gaussian smearing. A learned potential proposed each route, and r²SCAN and HSE06 each relaxed its ends and its elastic band, unless a member's note says otherwise. The other hybrids are single points on HSE06's path, and the other functionals on r²SCAN's. Each member has its own lowest route, so the partner atoms can differ, as well as what the series changes. A route has a start and an end. Each is this route's own local minimum, with the reactants or the products side by side, and their lowest form can lie well under it. Against 10 measured activation energies of H₂'s reaction with dangling bonds and of the H's loss, with zero-point terms, HSE06 was 0.35 eV off on average (16% of their size). That missed our marks, but beat predicting no change between like cases. The others' mean misses were: HISS 0.36 eV (17%), r²SCAN 0.39 eV (18%). At the Si and Ge of a channel, its barriers counted from H₂ in the gas were on average 0.33 eV too low (21%), and its energies to free an H atom 0.48 eV too high (18%). Some of the measured barriers count from H₂ dissolved in the oxide, which could move that first error by 0.1 eV (6%) either way. Those are all in Si, SiGe, SiC or SiO₂, and no other material's, passivant's or step's energy was checked. On Al₂O₃ on GaN(0001): The disorder of so small a cell leaves a built-in field of about 0.9 V/nm in the film, in HSE06, which shifts its levels with depth. The Al₂O₃ has partly ordered, following the crystal, with its O in five planes, so it is no true glass, though its band edges are taken as the glass's."}, {"for": ["25%: a dangling bond on N, backed by two Ga and one Al, with Al₀.₂₅Ga₀.₇₅N"], "about": "Plane-wave PAW DFT, with waves that fade out about a cutoff of 510 eV and end at 561, the one k-point (¼, ¼, ¼) and 0.01 eV of Gaussian smearing. A learned potential proposed each route, and r²SCAN and HSE06 each relaxed its ends and its elastic band, unless a member's note says otherwise. The other hybrids are single points on HSE06's path, and the other functionals on r²SCAN's. Each member has its own lowest route, so the partner atoms can differ, as well as what the series changes. A route has a start and an end. Each is this route's own local minimum, with the reactants or the products side by side, and their lowest form can lie well under it. Against 10 measured activation energies of H₂'s reaction with dangling bonds and of the H's loss, with zero-point terms, HSE06 was 0.35 eV off on average (16% of their size). That missed our marks, but beat predicting no change between like cases. The others' mean misses were: HISS 0.36 eV (17%), r²SCAN 0.39 eV (18%). At the Si and Ge of a channel, its barriers counted from H₂ in the gas were on average 0.33 eV too low (21%), and its energies to free an H atom 0.48 eV too high (18%). Some of the measured barriers count from H₂ dissolved in the oxide, which could move that first error by 0.1 eV (6%) either way. Those are all in Si, SiGe, SiC or SiO₂, and no other material's, passivant's or step's energy was checked. On Al₂O₃ on Al₀.₂₅Ga₀.₇₅N(0001): The disorder of so small a cell leaves a built-in field of about 0.6 V/nm in the film, in HSE06, which shifts its levels with depth. The Al₂O₃ has partly ordered, following the crystal, with its O in five planes, so it is no true glass, though its band edges are taken as the glass's."}], "members": [{"member": "0%: a dangling bond on N, backed by three Ga, with GaN", "HSE06": 3.31, "HISS": 3.4, "r²SCAN": 3.25, "r²SCAN+rVV10": 3.12, "RPBE": 3.57}, {"member": "25%: a dangling bond on N, backed by two Ga and one Al, with Al₀.₂₅Ga₀.₇₅N", "HSE06": 4.14, "HISS": 4.27, "r²SCAN": 4.05, "r²SCAN+rVV10": 3.91, "RPBE": 4.34}], "agreement": {"margin": 0.05, "all methods": {"on_each_member's_sign": {"agree": 2, "disagree": 0}, "on_each_pair's_order": {"agree": 1, "disagree": 0}}, "HISS against HSE06": {"on_each_member's_sign": {"agree": 2, "disagree": 0}, "on_each_pair's_order": {"agree": 1, "disagree": 0}, "mean_difference": 0.11, "mean_absolute_difference_as_percent_of_the_mean_size": 3.0, "mean_absolute_difference_in_changes_between_members_as_percent_of_their_mean_size": 4.8}, "r²SCAN against HSE06": {"on_each_member's_sign": {"agree": 2, "disagree": 0}, "on_each_pair's_order": {"agree": 1, "disagree": 0}, "mean_difference": -0.075, "mean_absolute_difference_as_percent_of_the_mean_size": 2.0, "mean_absolute_difference_in_changes_between_members_as_percent_of_their_mean_size": 3.6}, "r²SCAN+rVV10 against HSE06": {"on_each_member's_sign": {"agree": 2, "disagree": 0}, "on_each_pair's_order": {"agree": 1, "disagree": 0}, "mean_difference": -0.21, "mean_absolute_difference_as_percent_of_the_mean_size": 5.6, "mean_absolute_difference_in_changes_between_members_as_percent_of_their_mean_size": 4.8}, "RPBE against HSE06": {"on_each_member's_sign": {"agree": 2, "disagree": 0}, "on_each_pair's_order": {"agree": 1, "disagree": 0}, "mean_difference": 0.23, "mean_absolute_difference_as_percent_of_the_mean_size": 6.2, "mean_absolute_difference_in_changes_between_members_as_percent_of_their_mean_size": 7.2}}}]}